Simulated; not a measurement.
{"formula": "NbSbO4", "space_group": "Pna2_1", "property": "point defect", "of": {"defect": "interstitial Sb"}, "method": {"name": "HSE06 supercell at one k-point, with the atoms held where r²SCAN left them after a search in PBEsol, and corrected for its size", "program": "VASP 6.6.1, with our DFT code for the band gap and the permittivities, and pydefect 0.10.1 for the correction"}, "notes": ["Charges from +5 to +1 were calculated, in a supercell of 96 atoms whose images lie 11.1 Å apart. There, at one mean-value k-point, away from Γ, VASP relaxed 19 defect structures with PBEsol, and then, with r²SCAN, the best at each charge that the defect held. A relaxation stops, often at its first step in the second functional, once it is predicted to gain under 4 meV more in the first or 8 meV in the second, and that gain is counted. One that runs out of steps may have up to 50 meV left. The size correction (after Kumagai and Oba) uses a static permittivity of 28 to 127 by axis.", "Only its likeliest places were calculated, so a lower one may have been missed. Only the nearest neighbours are listed, so longer bonds may be left out.", "In such a compound of Nb, HSE06's gap may be too wide as well as too narrow, and the levels' depths err with it.", "The remaining notes are on the crystal's structure and ground state.", "The gap in r²SCAN is typically 20 to 30% too narrow, by our tests."], "caution": "Some of these results are doubtful; see the notes after them.", "structure": {"cell": {"a": 5.567, "b": 4.93, "c": 11.915}, "sites": [["Nb", "4a", 0.1066, 0.014, 0], ["Sb", "4a", 0.0405, 0.4521, 0.253], ["O", "4a", 0.0768, 0.7025, 0.4361], ["O", "4a", 0.138, 0.2188, 0.5373], ["O", "4a", 0.1474, 0.8343, 0.8359], ["O", "4a", 0.1729, 0.1667, 0.1462]], "relaxed_in": "r²SCAN", "starting_structure": "a measured one from the Crystallography Open Database"}, "values": {"host_band_gap_eV": 3.73, "stable_charges": null, "transition_levels": [{"charges": "+5/+3", "above_valence_band_eV": 1.41, "below_conduction_band_eV": 2.31}, {"charges": "+3/+1", "above_valence_band_eV": 3.06, "below_conduction_band_eV": 0.66}, {"charges": "+1/0", "above_valence_band_eV": null, "below_conduction_band_eV": null}]}, "ground_state": {"method": "r²SCAN", "program": "our DFT code", "energy_above_hull_meV_per_atom": 0, "magnetic_order": "none"}, "notes_on_the_results": {"notes": ["VASP then ran HSE06 on five of the defect's structures and on the perfect cell, with the atoms held. Those are the states that were stable in r²SCAN or might become so, and the hybrid hasn't tested any other charge. The valence-band top is the perfect cell's highest level, moved by r²SCAN's step from its k-point to the true top, and the gap of 3.7 eV is HSE06's by our DFT code. These values leave out spin–orbit coupling, which narrows the ground state's gap by 0.02 eV.", "The study in r²SCAN has these doubts. No charge more negative than +1 was calculated. The defect may rearrange again to take more carriers, so which of those are stable isn't known. The hybrid ran only on its structures, so a level beside a charge of 0 isn't settled here either.", "As the Fermi level rises through the gap, the defect's charge seems to go from +5 to +3, then +1, then 0. (+5/+3) lies 1.41 eV above the valence-band top and 2.31 eV below the conduction-band bottom. It takes more than one electron at once (negative U), and there the charge +4 lies 0.49 eV higher. (+3/+1) lies 3.06 eV above the valence-band top and 0.66 eV below the conduction-band bottom. It takes more than one electron at once, but there the charge +2 lies 0.09 eV higher, so near that a negative U isn't shown. (+1/0) isn't settled: at a charge of 0, its electron might trap itself in so polar a crystal, and no distortion that would trap it was calculated. It isn't known whether the defect can turn negative.", "Counting from the valence-band top, the study from r²SCAN's energies, in the same gap, has (+5/+3) at 1.39 eV; (+3/+1) at 2.99 eV; (+1/0) not settled. Not all of that study's levels are settled.", "At a charge of +3, it has 3 O at 2.01 Å, and one Sb atom has moved 1.5 Å away from it. At a charge of +1, it has 3 O at 2.07 to 2.41 Å, and one Sb atom has moved 1.6 Å away from it. At a charge of +5, it has 6 O at 1.91 to 2.05 Å.", "At a charge of +3, HSE06 leaves a force of 0.7 eV/Å, net of any in the perfect cell, on an atom, so that state might gain up to some tenths of an eV by relaxing.", "At a charge of +5 the correction for the cell's size is 1.6 eV. It takes the charge as a point, and hasn't been tested here at so high a charge, so what rests on that state is less sure than usual."], "on_the_method": {"known_error": "This sort of defect wasn't checked systematically, but donors' levels deeper than 0.1 eV were 0.3 eV from measured ones on average, and anion vacancies' 0.5 eV."}}, "run_times": {"this_property": ["Our DFT code, r²SCAN single point (24 atoms, 24 k-points): 15 s on 4 vCPUs (AMD EPYC).", "Our DFT code, HSE06 single point (24 atoms, 24 k-points): 84 s on 16 vCPUs (AMD EPYC).", "Our DFT code, HSE06 single point with band energies (24 atoms, 24 k-points, bands at 1 k-point): 95 s on 16 vCPUs (AMD EPYC).", "Our DFT code, r²SCAN single point with band energies (24 atoms, 64 k-points, bands at 4 k-points): 27 s on 4 vCPUs (AMD EPYC).", "Our DFT code, r²SCAN DFPT Γ-point phonons, permittivity and Born charges with their ground state (24 atoms, 24 k-points, further k-points of its own for the field's response): 3.2 min on 16 vCPUs (Intel Xeon).", "Our DFT code, r²SCAN DFPT Γ-point phonons with their ground state (24 atoms, 120 k-points): 7.3 min on 16 vCPUs (Intel Xeon).", "pydefect, finite-size charge corrections, 29 runs: 2 to 3 s each on 4 vCPUs (AMD EPYC), summing to 68 s.", "Its runs, timed or not, include those on the perfect crystal, and the semilocal search for the defect's structures."]}}